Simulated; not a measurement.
{"formula": "BiCrF6", "space_group": "R-3", "property": "electronic permittivity and Born charges", "method": {"name": "HSE06 perturbation theory, with the ions held, on the structure from r²SCAN+U (U = 1 eV on Cr), in its magnetic order", "program": "dft", "known_error": "In our tests of HSE06 on 15 magnetic insulators, beside four in which it gave no value or didn't finish, the electronic permittivity was typically 6% from the measured one, and no crystal's mean error was much over 10%, except in two compounds of Eu, whose values were 20 and 51% too high."}, "notes": ["The indices and the reflectance, at normal incidence, hold well below the gap and above the vibrations, and the polarisability is by Clausius and Mossotti's relation. A single permittivity is a mean over directions, and the single index and the reflectance follow from the mean electronic permittivity. The principal indices are listed lowest first, and the birefringence is their spread.", "Tensors have x along a and y in the plane of a and b, and a Born tensor is that of the atom at its site's listed position, with a row for each direction of the field.", "The structure's stability wasn't tested in HSE06.", "The values leave out spin–orbit coupling.", "The remaining notes are on the crystal's structure and ground state.", "In our tests on five chlorides and bromides, the gap in r²SCAN with a U was up to 1.5 eV too narrow. We have tested no fluoride, whose gap may be several eV too narrow.", "With spin–orbit coupling a gap in r²SCAN+U is usually too narrow, so it needn't be nearer the real one than the gap without.", "r²SCAN+U can choose the wrong magnetic order, or give one to a crystal that really has none."], "caution": "The crystal's structure or ground state is in some doubt; see the notes after the results.", "values": {"electronic_permittivity": 2.66, "refractive_index": 1.63, "principal_refractive_indices": [1.621, 1.621, 1.655], "birefringence": 0.035, "reflectance_below_the_gap": 0.058, "electronic_polarisability_Å3_per_formula_unit": 9.98, "electronic_permittivity_tensor": [[2.63, 0, 0], [0, 2.63, 0], [0, 0, 2.74]], "born_charges_e": [{"site": "Bi", "mean": 4.42, "tensor": [[4.34, -0.39, 0], [0.39, 4.34, 0], [0, 0, 4.57]]}, {"site": "Cr", "mean": 3.55, "tensor": [[3.38, 0.71, 0], [-0.71, 3.38, 0], [0, 0, 3.9]]}, {"site": "F", "mean": -1.33, "tensor": [[-0.67, -0.09, -0.02], [0.02, -1.9, -1.1], [0.01, -1.08, -1.41]]}]}, "structure": {"cell": {"a": 5.264, "c": 14.64}, "sites": [["Bi", "3a", 0, 0, 0], ["Cr", "3b", 0, 0, 0.5], ["F", "18f", 0.0037, 0.2966, 0.5764]], "relaxed_in": "r²SCAN+U (U = 1 eV on Cr)", "starting_structure": "a calculated one from the Alexandria database"}, "ground_state": {"method": "r²SCAN+U", "program": "dft", "energy_above_hull_meV_per_atom": 43, "magnetic_order": "ferromagnetic", "kind_of_order_is_decided_in_this_method": false}, "notes_on_the_results": {"notes": ["The remaining notes are on the crystal's structure and ground state.", "The magnetic order is undecided, since the lowest states are too close to rank with confidence.", "The gap depends on the order: in r²SCAN+U and on the same k-points, another state, with opposed spins and no net moment, has a gap that is 0.11 eV wider."]}, "run_times": {"this_property": ["HSE06 single point (8 atoms, 25 k-points, spin-polarised): 6 s on 16 vCPUs (AMD EPYC).", "HSE06 DFPT permittivity and Born charges with their ground state (8 atoms, 25 k-points, further k-points of its own for the field's response, spin-polarised): 80 s on 16 vCPUs (Intel Xeon).", "Together these used 23 vCPU-minutes."]}}